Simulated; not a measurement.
{"series": "Guests put into the same voids of amorphous WN, in which only the guest changes", "guest": "Hf", "host": "amorphous WN", "what": "One extra Hf atom, put in turn into each cell's roomiest void and the roomiest that lies 4.5 Å or more from that, and the lowest way that was found out of the place in which it comes to rest. That can be the site of a host atom, which it has pushed away. These are single hops, often uphill or with neighbours moving too, and not a path across the film.", "method": "Plane-wave PAW DFT in our DFT code, in neutral cells at the host's own lattice, with a Gaussian smearing of 0.1 eV and no vibrational terms. r²SCAN relaxed the atoms to about 0.025 eV/Å, and ran climbing-image elastic bands to 0.06, at the one k-point (¼, ¼, ¼) and without the program's default test that a top has only one unstable direction. Its energies are single points with a search for lower electronic states, on a shifted 2×2×2 mesh, with a smooth cutoff centred on 510 eV, and are extrapolated to no smearing. PBEsol and RPBE have the same structures, scaled to the host's volume in that functional, with no relaxation or search of their own, so a very low barrier can come out negative. They start from r²SCAN's state, or for a foreign guest from V to Ni afresh, with a moment on it.", "search": "The learned potential PET-MAD-S 1.6 let the guest fall, up to six times, to any lower state that it found within 2 Å or behind a barrier under 0.3 eV. It then pulled it in up to 16 directions until it rested in a well 2 Å or more away, and relaxed up to six of those paths. r²SCAN ran up to four of the lowest. From r²SCAN's start, another learned potential then made bands to up to 32 points around the guest, and r²SCAN ran up to three of the lowest. Where r²SCAN met a lower start, both searches proposed again from there, for up to six rounds in all. r²SCAN's lowest band from the last start that moves the guest 1.8 Å or more is given, with any that ends in a well preferred. In 2 of the voids a like guest's result pointed to a much lower path or site, so its path, or its whole structure with this guest in its place, was tried too, with more rounds from any lower start. ", "definitions": "The solution energy is the cell's with the guest, less the host's and that of an atom of the guest's element. Where the host relaxed to a lower state once the guest was taken out, that state is the reference (host_settled_by_eV). The barrier is the path's top over its start, and the top over the element is the sum of those two. Any settling of the glass along the path counts in its top and end. An element's reference is its crystal, relaxed in each functional: hexagonal close-packed Hf. A rate is (kT/h) exp(−barrier/kT), with that prefactor assumed, for a guest that is already at the start. It ignores the hop back, and so is no rate of diffusion. Neighbours lie within 0.45 Å of the sum of the two covalent radii. Charges and volumes are Bader's, and are null where the program warned of unstable basins at or beside the guest, and for Be, whose charges proved erratic. Moments are Hirshfeld's, and in a host that is otherwise no magnet a small one on the cell alone may be an artefact. atoms_near lists those within 3.6 Å of the guest, by their x, y and z from it in Å. band is at the one k-point, and gives each image's distance of the guest from its start in Å, and its energy in eV. Of the other bands, an unfinished one was usually stopped as too high, so its top is no saddle, and one to no well ends under 0.05 eV below its top. band's_warnings are the program's own codes. estimated_change_at_a_relaxed_volume_eV comes from the pressures and the bulk modulus, and isn't included in any value.", "lab_check": "This missed its check. It rests on three loose measurements of Cu's activation energy, with a mark of 25% on average. The last probably includes the energy of solution, and our mean top over the element is 58% under it. We found no value that we could use for amorphous Ta–N, Ta–Si–N, Ti–Si–N, W–N or a carbide. In 32 scored cases in metallic glasses the same barrier was on average 53% off, and too low in all. So these single hops' barriers and rates shouldn't be taken for those of long-range diffusion. No solution energy was checked.", "known_errors": "Sites differ, so in nitrides and carbides a case's mean solution energy has a standard error of about 0.24 eV (34% of its typical size), and its mean barrier one of 0.23 eV (18%). In other hosts those are 0.16 eV (26%) and 0.18 eV (16%). A missed path leaves a barrier too high, and a missed site leaves a solution energy too high and usually its barrier too low. A settling of the glass that no run exposed counts as binding, and leaves a solution energy too low. The later rounds of the search lowered the first round's top by over 0.1 eV in 161 of 791 voids. In 5% of hops the motion across the top is chiefly the host's, so the barrier of the guest's own step may differ. In 15 cases, a search twice as hard from another seed moved 90 solution energies by a mean of 0.24 eV (31% of their mean size): 22 down and 14 up by over 0.1 eV, and at worst by 2.0. It moved 88 barriers by a mean of 0.29 eV (22% of their mean size): 22 down and 24 up by over 0.1 eV, and at worst by 2.5. It moved those 15 cases' mean barriers by a mean of 0.16 eV (12% of their mean size). Going from the one k-point to the mesh moved 1309 barriers of voids and vacancies by a mean of 0.05 eV (5% of their mean size), and a 3×3×3 mesh then moved 16 voids' barriers by a mean of 0.02 eV (1% of their mean size). VASP's r²SCAN, on the same structures, differed from 23 barriers by a mean of 0.005 eV (0.5% of their mean size). The test of a top's order left 13 voids' barriers unchanged, 12 of them in metallic glasses. Three more, in trial cells of nitrides, gave no comparison, as the repeat found a lower start. No larger cell was tried.", "the_host": {"cells": "3 periodic cells with no surface, chosen from four or five for a low energy and no strong Bragg peak, though so small a cell can be partly ordered or demixed. Learned potentials quenched them from the melt (NEP89, under 1 GPa, at about 200 and 500 K/ps; PET-MAD-S 1.6 at about 300 K/ps), with springs to keep hot anions from pairing. The learned PET-MAD-S 1.6 annealed each briefly and kept whichever of 360 or more local disturbances, swaps of unlike atoms among them, lowered it, and r²SCAN relaxed it to about zero stress. Such a glass can still settle further, and a deposited film can be more porous, less pure or crystalline.", "atoms_in_a_cell": {"N": 56, "W": 56}, "in_r²SCAN_without_spin": {"density_g_cm3": 14.01, "one_cell's_rough_bulk_modulus_GPa": 280, "states_at_the_Fermi_level_per_eV_and_atom": 0.3, "mean_Bader_charges_e": {"N": -1.47, "W": 1.47}}}, "over_the_voids": {"solution_energy_eV": {"count": 6, "mean": {"r²SCAN": -2.34, "PBEsol": -2.62, "RPBE": -1.83}, "r²SCAN's_range": [-3.26], "r²SCAN's_standard_error": 0.29, "methods'_agreement_beyond_0.05_eV": {"on_each_member's_sign": {"agree": 6, "disagree": 0}, "on_each_pair's_order": {"agree": 13, "disagree": 1, "too_close_to_tell": 1}}}, "barrier_eV": {"count": 6, "mean": {"r²SCAN": 1.82, "PBEsol": 1.71, "RPBE": 1.62}, "r²SCAN's_range": [2.86], "r²SCAN's_standard_error": 0.37, "methods'_agreement_beyond_0.05_eV": {"on_each_member's_sign": {"agree": 6, "disagree": 0}, "on_each_pair's_order": {"agree": 14, "disagree": 0, "too_close_to_tell": 1}}}, "top_over_the_element_eV": {"count": 6, "mean": {"PBEsol": -0.91, "RPBE": -0.21}, "r²SCAN's_range": [-1.29, -0.03], "r²SCAN's_standard_error": 0.2, "methods'_agreement_beyond_0.05_eV": {"on_each_member's_sign": {"agree": 4, "disagree": 2}, "on_each_pair's_order": {"agree": 10, "disagree": 3, "too_close_to_tell": 2}}}}, "voids": [{"cell": 1, "solution_energy_eV": {"r²SCAN": -2.24, "PBEsol": -2.41, "RPBE": -1.66}, "barrier_eV": {"r²SCAN": 1.36, "PBEsol": 1.14, "RPBE": 1.24}, "top_over_the_element_eV": {"r²SCAN": -0.88, "PBEsol": -1.27}, "end_over_start_eV": {"r²SCAN": 1.15, "PBEsol": 0.93, "RPBE": 1.07}, "log10_of_the_hop's_rate_per_s": {"100 °C": {"r²SCAN": -5.5, "PBEsol": -2.5, "RPBE": -3.9, "spread": 3.0}, "400 °C": {"r²SCAN": 3.0, "PBEsol": 4.6, "RPBE": 3.9, "spread": 1.6}}, "in_r²SCAN": {"start's_distance_from_the_void_Å": 0.1, "at_the_start": {"neighbours": {"N": {"count": 6, "shortest_Å": 2.12, "mean_Å": 2.25}, "W": {"count": 10, "shortest_Å": 2.87, "mean_Å": 3.16}}, "charge_e": 2.18, "volume_Å³": 10.8, "moment_μB": 0.0, "atoms_near": "N -1.43 -1.12 1.10; N 0.40 1.58 -1.40; N 1.21 -0.47 1.71; N -1.03 -1.08 -1.58; N -0.88 1.69 1.11; N 2.19 -0.62 -1.47; W 0.05 -2.30 1.73; W 0.55 1.36 2.57; W 0.59 -0.42 -2.88; W -2.78 -1.13 -0.37; W 0.62 2.98 0.25; N 0.53 -3.06 0.10; W 2.47 1.43 -1.46; W -1.59 1.36 -2.46; W -2.53 2.05 0.03; W -2.31 0.19 2.41; N -3.17 0.65 -1.39; N -0.58 -0.20 3.50"}, "host_atoms_displaced_over_1_Å_at_the_start": {}, "rise_in_the_cell's_pressure_on_insertion_GPa": 1.44, "estimated_change_at_a_relaxed_volume_eV": {"solution_energy": -0.03, "barrier": 0.01}, "at_the_top": {"neighbours": {"N": {"count": 6, "shortest_Å": 2.05, "mean_Å": 2.29}, "W": {"count": 8, "shortest_Å": 2.85, "mean_Å": 3.15}}, "charge_e": 2.2, "volume_Å³": 11.5, "moment_μB": 0.0, "atoms_near": "N -1.14 -1.64 0.49; N 1.08 0.91 -1.55; N -0.30 1.01 1.82; N 1.91 -0.39 0.84; N -0.61 -1.07 -2.27; N -2.42 0.28 -1.40; W -1.67 -0.69 2.20; W -0.79 1.04 -2.60; W 2.81 -0.05 -0.92; W 1.81 1.33 2.08; W 0.26 -3.13 0.74; N -2.99 0.28 1.23; W -2.38 -1.80 -1.33; N -1.05 2.90 -1.23; W 1.00 2.95 -1.35; N 2.23 2.65 0.42; W 1.92 -1.41 2.62; N 1.29 -3.13 -1.04"}, "moving_most_across_the_top": "N, 2.1 Å from the guest", "at_the_end": {"neighbours": {"N": {"count": 5, "shortest_Å": 2.07, "mean_Å": 2.25}, "W": {"count": 8, "shortest_Å": 2.84, "mean_Å": 3.11}}, "charge_e": 2.05, "volume_Å³": 12.2, "moment_μB": 0.0}, "jump_Å": 2.35, "neighbours_left_behind": 10, "other_atoms_that_moved_over_1_Å": [], "band": [[0.0, 0.0], [0.1, 0.16], [0.6, 0.15], [1.0, 1.1], [1.6, 1.23], [2.0, 1.25], [2.4, 1.07]], "other_bands'_tops_eV": ["1.39", "1.39", "2.21 (unfinished)", "3.01 (unfinished)"], "moved_with_spin": false, "rise_in_the_cell's_pressure_from_start_to_top_GPa": -0.33}}, {"cell": 1, "barrier_eV": {"PBEsol": 0.73, "RPBE": 0.74}, "end_over_start_eV": {"PBEsol": -0.24, "RPBE": 0.0}, "log10_of_the_hop's_rate_per_s": {"100 °C": {"r²SCAN": 2.6, "PBEsol": 3.0, "RPBE": 2.9, "spread": 0.4}, "400 °C": {"r²SCAN": 7.5, "PBEsol": 7.7, "RPBE": 7.6, "spread": 0.2}}, "host_settled_by_eV": {"r²SCAN": 0.02}, "in_r²SCAN": {"start's_distance_from_the_void_Å": 0.7, "at_the_start": {"neighbours": {"N": {"count": 6, "shortest_Å": 2.13, "mean_Å": 2.32}, "W": {"count": 10, "shortest_Å": 2.69, "mean_Å": 3.06}}, "charge_e": 1.9, "volume_Å³": 11.1, "moment_μB": 0.0, "atoms_near": "N 0.74 2.00 -0.05; N -1.99 0.69 -0.36; N 1.88 -0.34 1.05; N -0.33 -1.98 -1.13; N -0.03 0.86 -2.36; N 0.11 -2.08 1.63; W 1.68 -2.09 -0.11; W -2.28 -1.36 -0.91; W 1.71 0.13 -2.26; W -0.97 2.38 -1.26; W 0.91 -0.61 2.81; W 2.75 1.25 0.13; W -1.75 -1.34 2.19; W -2.32 2.02 1.21; N 0.80 1.42 2.92; W 0.06 2.97 1.61; N -3.23 -1.35 0.84"}, "host_atoms_displaced_over_1_Å_at_the_start": {"N": 1}, "rise_in_the_cell's_pressure_on_insertion_GPa": 1.65, "estimated_change_at_a_relaxed_volume_eV": {"solution_energy": -0.05, "barrier": -0.04}, "at_the_top": {"neighbours": {"N": {"count": 6, "shortest_Å": 2.14, "mean_Å": 2.29}, "W": {"count": 10, "shortest_Å": 2.74, "mean_Å": 3.16}}, "charge_e": 1.96, "volume_Å³": 11.4, "moment_μB": 0.0, "atoms_near": "N 0.69 2.01 0.19; N -2.05 0.70 -0.08; N -0.24 0.81 -2.02; N 1.77 -0.34 1.26; N -0.38 -2.02 -0.86; W 1.61 -2.20 0.31; W -2.33 -1.34 -0.66; W -1.05 2.41 -0.97; N 0.01 -2.08 1.93; W 2.67 1.22 0.33; W 1.58 0.51 -2.64; W 0.83 -0.59 3.06; W -1.84 -1.39 2.42; W -2.41 1.99 1.46; W -0.01 2.92 1.90"}, "moving_most_across_the_top": "W, 3.1 Å from the guest", "at_the_end": {"neighbours": {"N": {"count": 6, "shortest_Å": 2.13, "mean_Å": 2.33}, "W": {"count": 9, "shortest_Å": 2.89, "mean_Å": 3.34}}, "charge_e": 2.26, "volume_Å³": 11.7, "moment_μB": 0.0}, "jump_Å": 2.15, "neighbours_left_behind": 8, "other_atoms_that_moved_over_1_Å": ["W 1.9"], "band": [[0.0, 0.0], [0.3, 0.76], [0.3, 0.35], [0.8, 0.6], [1.2, 0.39], [1.9, -0.33], [2.1, -0.42]], "other_bands'_tops_eV": ["0.80", "1.36", "0.96 (unfinished)", "2.55 (unfinished)", "5.33 (unfinished)"], "moved_with_spin": false, "rise_in_the_cell's_pressure_from_start_to_top_GPa": 0.58}}, {"cell": 2, "doubts": ["Some of these results are doubtful; see the notes after them."], "solution_energy_eV": {"r²SCAN": -2.35, "PBEsol": -2.61, "RPBE": -1.7}, "barrier_eV": {"r²SCAN": 1.06, "PBEsol": 1.04, "RPBE": 0.98}, "top_over_the_element_eV": {"r²SCAN": -1.29, "PBEsol": -1.57, "RPBE": -0.72}, "end_over_start_eV": {"r²SCAN": 0.02, "PBEsol": -0.13, "RPBE": -0.3}, "log10_of_the_hop's_rate_per_s": {"100 °C": {"r²SCAN": -1.4, "PBEsol": -1.2, "RPBE": -0.4, "spread": 1.0}, "400 °C": {"r²SCAN": 5.2, "PBEsol": 5.3, "RPBE": 5.8, "spread": 0.6}}, "host_settled_by_eV": {"r²SCAN": 1.19}, "in_r²SCAN": {"start's_distance_from_the_void_Å": 0.2, "at_the_start": {"neighbours": {"N": {"count": 8, "shortest_Å": 2.21, "mean_Å": 2.44}, "W": {"count": 8, "shortest_Å": 2.92, "mean_Å": 3.07}}, "charge_e": 2.19, "volume_Å³": 11.1, "moment_μB": 0.0}, "host_atoms_displaced_over_1_Å_at_the_start": {"W": 1}, "rise_in_the_cell's_pressure_on_insertion_GPa": 0.73, "estimated_change_at_a_relaxed_volume_eV": {"solution_energy": 0.0, "barrier": -0.01}, "at_the_top": {"neighbours": {"N": {"count": 7, "shortest_Å": 2.2, "mean_Å": 2.38}, "W": {"count": 8, "shortest_Å": 2.88, "mean_Å": 3.08}}, "charge_e": 2.2, "volume_Å³": 11.2, "moment_μB": 0.0, "atoms_near": "N -0.29 0.48 2.13; N 0.90 2.03 0.04; N 1.83 -0.75 1.03; N 0.47 -1.67 -1.41; N -1.66 1.51 -0.24; N -0.47 -2.40 1.19; N 0.18 1.04 -2.58; W 2.75 0.79 -0.31; W -0.84 2.44 1.41; N -2.22 -1.65 -1.05; W 2.30 -1.78 -0.65; W -2.99 0.05 -0.52; W -0.41 2.63 -1.53; W 0.60 -1.41 2.74; W 1.40 -0.48 -2.88; N -2.75 -0.87 1.65; W -0.91 -3.15 -0.73"}, "moving_most_across_the_top": "W, 3.0 Å from the guest", "at_the_end": {"neighbours": {"N": {"count": 5, "shortest_Å": 2.02, "mean_Å": 2.19}, "W": {"count": 10, "shortest_Å": 2.91, "mean_Å": 3.41}}, "charge_e": 2.33, "volume_Å³": 11.9, "moment_μB": 0.0}, "jump_Å": 2.43, "neighbours_left_behind": 11, "other_atoms_that_moved_over_1_Å": ["W 2.6"], "band": [[0.0, 0.0], [0.1, 0.58], [0.1, 1.05], [0.1, 0.35], [0.6, 0.35], [1.1, 0.09], [1.1, 0.14], [1.4, 0.42], [1.6, 0.51], [1.9, 0.15], [2.4, 0.02]], "other_bands'_tops_eV": ["1.98", "2.14", "1.79 (unfinished)", "2.17 (unfinished)", "2.80 (unfinished)", "4.98 (unfinished)"], "moved_with_spin": false, "rise_in_the_cell's_pressure_from_start_to_top_GPa": 0.31}, "notes_on_the_results": {"doubts": ["The motion across the top is chiefly that of other atoms, so the barrier of the hopping atom's own step may differ.", "The host settled by 1.2 eV around this guest, so its cell is no longer quite the one that other guests met."]}}, {"cell": 2, "solution_energy_eV": {"r²SCAN": -2.93, "PBEsol": -3.57, "RPBE": -2.55}, "end_over_start_eV": {"r²SCAN": 2.48, "PBEsol": 2.25, "RPBE": 2.23}, "log10_of_the_hop's_rate_per_s": {"100 °C": {"r²SCAN": -25.7, "PBEsol": -23.4, "RPBE": -23.3, "spread": 2.4}, "400 °C": {"r²SCAN": -8.2, "PBEsol": -7.0, "RPBE": -6.9, "spread": 1.3}}, "in_r²SCAN": {"start's_distance_from_the_void_Å": 2.2, "at_the_start": {"neighbours": {"N": {"count": 6, "shortest_Å": 2.06, "mean_Å": 2.24}, "W": {"count": 7, "shortest_Å": 2.89, "mean_Å": 3.27}}, "charge_e": 2.35, "volume_Å³": 11.1, "moment_μB": 0.0, "atoms_near": "N -1.39 -0.16 -1.51; N 1.80 0.25 1.04; N -1.08 0.87 1.58; N -0.20 -2.15 0.61; N 0.10 2.31 0.12; N 1.55 -0.43 -2.07; W 0.86 1.86 2.04; W 1.75 -1.86 1.55; W -0.13 0.04 -3.03; W -1.26 -2.39 -1.41; N 2.41 -2.24 -0.38; W -1.75 2.72 0.86; N 2.39 2.19 -1.23"}, "host_atoms_displaced_over_1_Å_at_the_start": {"W": 2}, "rise_in_the_cell's_pressure_on_insertion_GPa": 0.79, "estimated_change_at_a_relaxed_volume_eV": {"solution_energy": -0.01, "barrier": 0.01}, "at_the_top": {"neighbours": {"N": {"count": 5, "shortest_Å": 2.04, "mean_Å": 2.43}, "W": {"count": 8, "shortest_Å": 2.68, "mean_Å": 3.23}}, "charge_e": 2.03, "volume_Å³": 13.5, "moment_μB": 0.0}, "moving_most_across_the_top": "the guest", "at_the_end": {"neighbours": {"N": {"count": 6, "shortest_Å": 2.17, "mean_Å": 2.26}, "W": {"count": 10, "shortest_Å": 2.6, "mean_Å": 3.17}}, "charge_e": 2.07, "volume_Å³": 11.4, "moment_μB": 0.0}, "jump_Å": 3.34, "neighbours_left_behind": 10, "other_atoms_that_moved_over_1_Å": [], "band": [[0.0, 0.0], [0.6, 0.29], [1.0, 0.46], [1.4, 1.8], [2.0, 2.9], [2.5, 2.31], [2.7, 2.11], [3.0, 2.49], [3.3, 2.49]], "band's_warnings": ["neb_end_point"], "other_bands'_tops_eV": ["2.90", "2.90", "2.90", "3.38 (unfinished)", "3.43 (unfinished)", "3.50 (unfinished)"], "proposed_paths_that_gave_no_band": 2, "moved_with_spin": false, "rise_in_the_cell's_pressure_from_start_to_top_GPa": -0.34}}, {"cell": 3, "solution_energy_eV": {"r²SCAN": -2.08, "PBEsol": -2.33, "RPBE": -1.45}, "barrier_eV": {"r²SCAN": 2.05, "PBEsol": 2.14, "RPBE": 1.79}, "top_over_the_element_eV": {"r²SCAN": -0.03, "PBEsol": -0.19, "RPBE": 0.35}, "end_over_start_eV": {"r²SCAN": 1.68, "PBEsol": 1.91, "RPBE": 1.58}, "log10_of_the_hop's_rate_per_s": {"100 °C": {"r²SCAN": -14.8, "PBEsol": -16.1, "RPBE": -11.3, "spread": 4.8}, "400 °C": {"r²SCAN": -2.2, "PBEsol": -2.9, "RPBE": -0.3, "spread": 2.6}}, "in_r²SCAN": {"start's_distance_from_the_void_Å": 1.5, "at_the_start": {"neighbours": {"N": {"count": 6, "shortest_Å": 2.15, "mean_Å": 2.32}, "W": {"count": 9, "shortest_Å": 2.72, "mean_Å": 3.07}}, "charge_e": 2.02, "volume_Å³": 11.6, "moment_μB": 0.0, "atoms_near": "N -0.73 0.50 1.96; N -0.79 1.42 -1.47; N 2.06 -0.76 -0.41; N -2.27 -0.62 -0.24; N -0.43 -1.98 1.33; N -0.54 -1.28 -2.17; W -0.97 -2.48 -0.57; W 0.78 1.71 2.26; W -0.65 2.89 -0.10; W -2.67 0.66 1.33; W 1.32 -1.98 -1.96; W 2.85 0.17 1.24; W 0.23 -1.02 2.99; W -0.44 0.45 -3.23; W -2.83 1.02 -1.44; N 1.70 0.13 -2.92; N 1.28 3.10 -0.80; N 2.52 2.26 1.07"}, "host_atoms_displaced_over_1_Å_at_the_start": {}, "rise_in_the_cell's_pressure_on_insertion_GPa": 0.47, "estimated_change_at_a_relaxed_volume_eV": {"solution_energy": 0.0, "barrier": -0.06}, "at_the_top": {"neighbours": {"N": {"count": 6, "shortest_Å": 2.2, "mean_Å": 2.32}, "W": {"count": 11, "shortest_Å": 2.78, "mean_Å": 3.15}}, "charge_e": 2.0, "volume_Å³": 11.3, "moment_μB": 0.0, "atoms_near": "N 0.51 -1.04 -1.87; N -2.13 0.09 -0.52; N -0.47 2.17 0.25; N 0.93 -1.98 0.55; N 1.17 0.90 1.82; N -0.78 1.07 -2.34; W 2.27 1.61 0.01; W 2.35 -1.35 -0.89; W -2.27 1.39 1.07; W -1.67 -0.82 -2.34; W 1.27 1.00 -2.53; W 1.67 -1.18 2.24; W -0.50 0.38 3.11; N -2.17 -0.29 2.34; W 0.07 -3.13 -0.96; W -0.11 2.94 -1.53; N -1.84 -2.56 -1.32"}, "moving_most_across_the_top": "N, 2.2 Å from the guest", "at_the_end": {"neighbours": {"N": {"count": 6, "shortest_Å": 2.18, "mean_Å": 2.34}, "W": {"count": 11, "shortest_Å": 2.77, "mean_Å": 3.13}}, "charge_e": 1.96, "volume_Å³": 11.5, "moment_μB": 0.0}, "jump_Å": 2.09, "neighbours_left_behind": 8, "other_atoms_that_moved_over_1_Å": ["N 1.1"], "band": [[0.0, 0.0], [0.1, 0.08], [0.5, 0.37], [1.0, 0.66], [1.3, 0.63], [1.5, 0.72], [1.8, 1.35], [2.0, 2.03], [2.1, 1.66]], "other_bands'_tops_eV": ["3.37 (unfinished)", "5.33 (unfinished)"], "moved_with_spin": false, "rise_in_the_cell's_pressure_from_start_to_top_GPa": 1.54}}, {"cell": 3, "solution_energy_eV": {"r²SCAN": -3.26, "PBEsol": -3.21, "RPBE": -2.79}, "barrier_eV": {"PBEsol": 2.52, "RPBE": 2.29}, "top_over_the_element_eV": {"PBEsol": -0.69, "RPBE": -0.49}, "end_over_start_eV": {"PBEsol": 2.34, "RPBE": 2.15}, "log10_of_the_hop's_rate_per_s": {"100 °C": {"r²SCAN": -25.5, "PBEsol": -21.2, "RPBE": -18.1, "spread": 7.4}, "400 °C": {"r²SCAN": -8.1, "PBEsol": -5.7, "RPBE": -4.0, "spread": 4.1}}, "in_r²SCAN": {"start's_distance_from_the_void_Å": 0.7, "at_the_start": {"neighbours": {"N": {"count": 5, "shortest_Å": 2.05, "mean_Å": 2.14}, "W": {"count": 10, "shortest_Å": 3.31, "mean_Å": 3.53}}, "charge_e": 2.4, "volume_Å³": 12.2, "moment_μB": 0.0, "atoms_near": "N 0.02 0.58 1.97; N -0.55 1.79 -0.95; N -2.00 -0.54 0.58; N 0.43 -2.08 0.41; N 1.72 -0.74 -1.23; N 2.14 1.53 -1.84; N -1.83 -2.51 -1.01; W -1.81 -2.54 1.10; W 1.80 0.41 2.80; W 2.34 -2.42 -0.24; W -1.04 2.24 2.43; N -0.78 -1.99 2.76; W -3.26 -0.91 -0.98; W 3.40 0.35 -0.91; W 1.18 3.14 -1.16"}, "host_atoms_displaced_over_1_Å_at_the_start": {"W": 4}, "rise_in_the_cell's_pressure_on_insertion_GPa": 4.04, "estimated_change_at_a_relaxed_volume_eV": {"solution_energy": -0.24, "barrier": -0.26}, "at_the_top": {"neighbours": {"N": {"count": 4, "shortest_Å": 2.03, "mean_Å": 2.13}, "W": {"count": 8, "shortest_Å": 2.71, "mean_Å": 3.3}}, "charge_e": 2.17, "volume_Å³": 12.6, "moment_μB": 0.0, "atoms_near": "N -1.10 -1.56 -0.69; N -1.28 1.37 0.97; N 0.82 -0.42 -1.91; N 0.56 -1.21 1.83; W 0.38 1.68 2.09; N 2.20 0.74 1.75; W 0.85 -2.49 -1.25; W -0.86 -2.62 1.04; N -2.23 -1.24 1.68; N 2.42 -1.85 -0.13; W 2.02 1.17 -2.10; W 2.62 2.29 0.38; N -3.51 0.11 -0.38"}, "moving_most_across_the_top": "the guest", "at_the_end": {"neighbours": {"N": {"count": 6, "shortest_Å": 2.14, "mean_Å": 2.29}, "W": {"count": 9, "shortest_Å": 2.72, "mean_Å": 3.27}}, "charge_e": 2.2, "volume_Å³": 11.7, "moment_μB": 0.0}, "jump_Å": 2.44, "neighbours_left_behind": 9, "other_atoms_that_moved_over_1_Å": [], "band": [[0.0, 0.0], [0.0, 0.08], [0.1, 0.29], [0.1, 0.07], [0.1, 0.09], [0.2, 0.3], [0.5, 0.68], [1.0, 1.84], [1.6, 2.64], [2.0, 2.93], [2.4, 2.71]], "other_bands'_tops_eV": ["2.93", "2.93", "3.42 (unfinished)"], "moved_with_spin": false, "rise_in_the_cell's_pressure_from_start_to_top_GPa": 1.77}}], "run_times": ["a search for paths on the learned potential PET-MAD-S 1.6 (113 atoms): 4,757 s on 16 vCPUs (AMD EPYC).", "r²SCAN relaxations and elastic bands in our DFT code, for a guest in a void, 13 runs (113 atoms): 34 to 111 s each on one H200.", "searches for saddles and their ends with a learned potential, and not DFT, 11 runs (113 atoms): 15 to 126 s each on one shared H100.", "searches for lower electronic states, and single points in r²SCAN, PBEsol and RPBE, in our DFT code, 3 runs (112 to 113 atoms): 447 to 1,655 s each on 16 vCPUs (AMD EPYC).", "a search for paths on the learned potential PET-MAD-S 1.6, 5 runs (113 atoms): 1,319 to 3,047 s each on 4 vCPUs (AMD EPYC, AMD EPYC 9755, Intel Xeon).", "r²SCAN relaxations and elastic bands in our DFT code, for a guest in a void, 12 runs (113 atoms): 14 to 128 s each on one H100.", "searches for lower electronic states, and single points in r²SCAN, PBEsol and RPBE, in our DFT code, 8 runs (112 to 113 atoms): 27 to 86 s each on one H100.", "r²SCAN relaxation of an element's crystal in our DFT code (2 atoms): 15 s on 8 vCPUs (AMD EPYC).", "PBEsol relaxation of an element's crystal in our DFT code (2 atoms): 10 s on 8 vCPUs (AMD EPYC).", "RPBE relaxation of an element's crystal in our DFT code (2 atoms): 11 s on 8 vCPUs (AMD EPYC).", "searches for lower electronic states, and single points in r²SCAN, PBEsol and RPBE, in our DFT code (112 atoms): 30 s on one H200."]}